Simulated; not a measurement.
{"formula": "TlAgAu2F8", "space_group": "I-4", "property": "band gap", "method": {"name": "HSE06, without phonons or spin–orbit coupling, but for the values that name the coupling", "program": "dft", "known_error": "In our one test on a compound with trivalent Cu, Ag or Au, the mixed-valent AgO, HSE06's gap was a few tenths of an eV narrower than the measured one, though it often overstates other metals' gaps between d levels."}, "notes": ["If this gap lies between the filled and the empty d levels of Ag and Au, excitations within that shell can absorb light far below it.", "The change that spin–orbit coupling makes to the gap is from HSE06 made self-consistent with it.", "In our tests on five halides of Tl or Pb, HSE06's gap with the coupling was 0.4 to 1.0 eV narrower than the measured one.", "Coordinates of k are in the reciprocal axes of the conventional cell."], "structure": {"cell": {"a": 6.061, "c": 10.113}, "sites": [["Tl", "2a", 0, 0, 0], ["Ag", "2c", 0, 0.5, 0.25], ["Au", "2b", 0, 0, 0.5], ["Au", "2d", 0, 0.5, 0.75], ["F", "8g", 0.0712, 0.3099, 0.492], ["F", "8g", 0.1695, 0.7755, 0.7542]], "relaxed_in": "r²SCAN", "starting_structure": "a calculated one from the Alexandria database"}, "values": {"band_gap_eV": 3.02, "gap_type": "indirect, but nearly direct", "valence_top_at": "zone-boundary point k = (0.5, 0, 0.5)", "conduction_bottom_at": "zone-boundary point k = (0.5, 0.5, 0.5)", "least_direct_gap_eV": 3.04, "least_direct_gap_at": "zone-boundary point k = (0.5, 0.5, 0.5)", "band_gap_with_spin_orbit_eV": 3.03, "gap_type_with_spin_orbit": "indirect", "least_direct_gap_with_spin_orbit_eV": 3.1}, "ground_state": {"method": "r²SCAN", "program": "dft", "energy_above_hull_meV_per_atom": 57, "band_gap_eV": 1.76, "band_gap_with_spin_orbit_eV": 1.75, "magnetic_order": "none"}, "notes_on_the_results": {"notes": ["In hindsight, the test on AgO probably shows no error of HSE06's."]}, "run_times": {"this_property": ["HSE06 single point with band energies, 2 runs (12 atoms): 10 s (3×3×3 k-mesh, bands at 3 k-points) and 25 s (4×4×4 k-mesh, bands at 1 k-point) on 16 vCPUs (Intel Xeon).", "HSE06+SOC single point with band energies (12 atoms, 3×3×3 k-mesh, bands at 3 k-points): 3.2 min on 16 vCPUs (Intel Xeon).", "Together these used 61 vCPU-minutes."]}}